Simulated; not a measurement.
{"formula": "Cs2SrThO4", "space_group": "P2/m", "property": "band gap", "method": {"name": "HSE06, without phonons or spin–orbit coupling, but for the values that name the coupling", "program": "dft", "known_error": "In our tests on 150 semiconductors to which it gave 1 to 4 eV, HSE06 missed the measured gap by 0.3 eV on average, and was up to about 1 eV too narrow in ionic ones."}, "notes": ["The change that spin–orbit coupling makes to the gap is from HSE06 made self-consistent with it.", "In our tests on 16 gaps under 4 eV, HSE06 with the coupling was 0.2 eV narrower than measured on average, and it can be 1 eV narrower in an ionic crystal."], "structure": {"cell": {"a": 6.486, "b": 3.756, "c": 7.244, "beta": 107.77}, "sites": [["Cs", "1a", 0, 0, 0], ["Cs", "1e", 0.5, 0.5, 0], ["Sr", "1f", 0, 0.5, 0.5], ["Th", "1g", 0.5, 0, 0.5], ["O", "2m", 0.2554, 0, 0.6691], ["O", "2n", 0.2972, 0.5, 0.3275]], "relaxed_in": "r²SCAN", "starting_structure": "a calculated one from the Alexandria database"}, "values": {"band_gap_eV": 3.7, "gap_type": "direct", "valence_top_at": "Γ", "conduction_bottom_at": "Γ", "least_direct_gap_eV": 3.7, "band_gap_with_spin_orbit_eV": 3.56, "gap_type_with_spin_orbit": "indirect, but nearly direct", "least_direct_gap_with_spin_orbit_eV": 3.58}, "ground_state": {"method": "r²SCAN", "program": "dft", "energy_above_hull_meV_per_atom": 0, "band_gap_eV": 2.77, "band_gap_with_spin_orbit_eV": 2.66, "magnetic_order": "none"}, "run_times": {"this_property": ["HSE06 single point with band energies, 2 runs (8 atoms): 7 s (30 k-points, bands at 1 k-point) and 17 s (54 k-points, bands at 8 k-points) on 16 vCPUs (Intel Xeon).", "HSE06+SOC single point with band energies (8 atoms, 30 k-points, bands at 1 k-point): 38 s on 16 vCPUs (Intel Xeon).", "Together these used 17 vCPU-minutes."]}}